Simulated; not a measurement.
{"material": "amorphous Si₈₁Ca₁₉ oxynitride with 38% N", "nominal_atomic_percent": {"Ca": 7.54, "N": 22.93, "O": 37.41, "Si": 32.13}, "how_its_cells_were_made": "The learned potential PET-MAD-S 1.6 cooled 6 melts of about 98 atoms (starting temperature 3800 to 4300 K) at 84 to 95 K/ps, with its pressure corrected to DFT's, to 45% of their starting temperature, and then to 300 K in a few ps. VASP, in r²SCAN+rVV10 without spin, then relaxed each glass's atoms and volume at 0 K. Springs kept the hot anions from pairing. So fast a quench leaves more disorder than a real glass has, and the composition may really crystallise or unmix.", "cell": "Number 2 of 6. One cell's values scatter about the glass's.", "atoms_in_the_cell": {"Ca": 8, "N": 24, "O": 38, "Si": 33}, "structure": {"method": "A learned potential's quench, last relaxed in r²SCAN+rVV10 by our DFT code.", "cubic_cell_side_angstrom": 10.717, "positions_angstrom": {"Ca": [[7.81, 9.81, 3.57], [0.82, 0.58, 10.36], [4.27, 3.95, 5.75], [9.51, 1.89, 2.74], [10.21, 4.78, 10.45], [6.73, 1.46, 5.84], [8.97, 6.91, 8.47], [3.08, 5.34, 1.17]], "N": [[0.55, 7.8, 4.32], [7.11, 5.88, 3.43], [1.08, 3.15, 3.69], [1.11, 2.44, 8.5], [3.39, 1.54, 3.5], [2.9, 7.34, 4.03], [5.94, 3.37, 7.57], [6.12, 7.44, 10.26], [1.47, 5.26, 5.62], [3.73, 2.6, 9.63], [5.39, 3.57, 3.34], [10.65, 4.89, 8.18], [3.44, 4.55, 8.12], [9.65, 9.34, 6.24], [2.44, 2.54, 6.1], [7.38, 8.44, 7.87], [6.99, 1.91, 9.83], [1.93, 6.87, 8.15], [10.4, 3.18, 6.06], [6.71, 10.02, 0.1], [9.32, 0.3, 9.9], [5.18, 1.62, 1.23], [9.65, 4.94, 4.1], [10.67, 7.18, 10.28]], "O": [[5.31, 4.87, 9.95], [2.73, 0.24, 7.78], [4.97, 9.61, 8.39], [8.12, 2.72, 4.56], [0.42, 0.7, 6.67], [1.31, 5.58, 2.83], [3.95, 6.2, 6.13], [9.56, 6.72, 2.2], [5.67, 0.79, 3.78], [8.65, 7.55, 4.54], [4.96, 6.07, 2.37], [3.57, 8.72, 6.39], [3.62, 9.6, 3.91], [4.36, 9.03, 0.99], [1.87, 9.11, 2.05], [4.51, 0.36, 5.99], [7.09, 10.0, 5.58], [0.81, 1.16, 1.94], [6.46, 8.3, 2.24], [8.33, 6.48, 0.03], [4.82, 7.04, 8.21], [7.61, 5.1, 9.02], [9.09, 8.98, 1.1], [9.61, 0.34, 4.27], [2.79, 2.75, 1.4], [2.7, 7.32, 0.19], [10.17, 3.83, 1.67], [7.94, 0.72, 1.55], [2.97, 0.28, 0.36], [5.49, 7.72, 4.64], [1.73, 4.47, 10.33], [10.26, 6.84, 6.61], [8.88, 2.82, 8.31], [1.32, 10.15, 4.65], [8.14, 4.56, 6.49], [6.85, 4.75, 1.05], [1.76, 9.21, 9.99], [8.01, 0.49, 7.55]], "Si": [[1.52, 6.41, 4.29], [3.96, 10.07, 7.2], [7.99, 9.64, 6.86], [4.85, 3.73, 8.87], [5.93, 7.1, 3.22], [1.94, 2.02, 2.67], [3.52, 6.23, 7.76], [8.73, 6.25, 3.52], [10.0, 7.92, 5.41], [2.34, 3.59, 9.15], [5.89, 8.67, 0.69], [4.15, 0.29, 4.37], [10.47, 3.31, 7.74], [1.25, 3.47, 5.38], [3.69, 1.73, 0.39], [8.26, 1.25, 8.99], [6.73, 5.73, 10.4], [1.78, 1.44, 7.17], [6.55, 1.03, 0.44], [4.95, 2.04, 2.87], [9.48, 7.41, 0.72], [3.99, 7.62, 5.26], [6.14, 4.79, 2.51], [1.52, 7.55, 9.77], [2.77, 9.16, 0.67], [9.01, 3.83, 5.28], [10.62, 10.55, 5.4], [7.48, 3.96, 7.87], [0.79, 5.91, 7.16], [0.14, 4.41, 2.97], [8.42, 10.26, 0.36], [5.9, 8.2, 8.64], [1.99, 8.9, 3.71]]}}, "density": {"method": "The volume that VASP's r²SCAN+rVV10 gave after the learned potential's quench.", "known_error": "It was 4% from the measured density (root mean square) in 45 oxide glasses and dense films.", "g_per_cm3": 2.96}, "thermal_conductivity": {"method": "Calculated by the harmonic theory of Allen and Feldman, in r²SCAN+rVV10 without spin, by our plane-wave PAW DFT code. That relaxed the cell's atoms again at its volume, to 0.003 eV/Å, and found its force constants by perturbation theory, at 500 eV and Γ. They were interpolated to 4×4×4 wavevectors, with the long-ranged forces of the Born charges. A mode's diffusivity sums its couplings to the others by the heat flux, and we gave that sum's delta function a Gaussian's standard deviation of 1.5 meV, which is four spacings of the lower half of the modes. The modes have Bose–Einstein statistics, and the structure is frozen at every temperature. Anharmonicity, the long free paths of sound waves, any electrons' heat and a film's interfaces are left out.", "known_error": "It usually reads low, and it failed its check on films. For about 55 bulk oxide glasses at room temperature, it gave a median 0.8 of the measured value, and 0.65 to 1.1 for eight in ten. About a quarter of those were measured as diffusivities, which we multiplied by our own heat capacities. For 19 oxide and nitride films the median was 0.8 too, but that range was 0.5 to 1.6, and it predicted the changes between one laboratory's films no better than assuming none. In–Zn and In–Ga–Zn oxides read 0.45 to 0.75, and no oxide of Hf or Zr could be checked. Other temperatures are nearly unchecked, and the cold values can be much lower still, as Si₃N₄'s was at 100 K.", "cautions": ["Some of these results are doubtful; see the notes after them."], "at_300_k_w_per_m_k": 1.07, "along_x_y_and_z_at_300_k_w_per_m_k": [1.08, 1.14, 0.989], "by_temperature_w_per_m_k": {"100 K": 0.457, "150 K": 0.686, "200 K": 0.853, "250 K": 0.976, "300 K": 1.07, "400 K": 1.19, "500 K": 1.27, "600 K": 1.32}, "notes_on_the_results": {"cautions": ["In this cell, halving or doubling the Gaussian changes the value at 100 K by 10%."]}}, "dielectric_response": {"method": "Perturbation theory in r²SCAN+rVV10 by our DFT code, on a shifted 2×2×2 mesh, with the ions' part from the harmonic modes at Γ. One soft mode can dominate that part in a cell.", "known_error": "These weren't themselves checked against measurements. In 356 oxide cells both constants were a median 2% above those of a method in VASP, whose static constant erred by about 25% against measured oxides. That one was 1.6 to 1.8 times too high for five of nine films with much La or Zr, and only 0.4 to 0.6 of the four highest measured constants, those of Nb₂O₅, SrTa₂O₆, LaLuO₃ and a bismuth borate.", "electronic_dielectric_constant": 3.19, "static_dielectric_constant": 8.09, "mean_born_charges_e": {"Ca": 2.45, "N": -2.22, "O": -1.92, "Si": 3.24}}, "run_times": ["r²SCAN+rVV10 relaxation, perturbation theory with a field and Allen–Feldman sums in our DFT code (103 atoms): 407 s on 16 vCPUs (AMD EPYC)."]}